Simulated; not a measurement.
{"formula": "C8H3BrO4Zn", "space_group": "P2_1/c", "property": "band gap", "method": {"name": "HSE06, without phonons or spin–orbit coupling, but for the values that name the coupling", "program": "dft", "known_error": "In our tests on crystals other than halides to which it gave 4 to 6 eV, HSE06 missed 14 measured band gaps by 0.4 eV on average, nearly always too narrow, and 28 edges of absorption by as much, either way."}, "notes": ["Coordinates of k are in the reciprocal axes of the conventional cell."], "caution": "The crystal's structure or ground state is in some doubt; see the notes after the results.", "structure": {"cell": {"a": 4.65, "b": 15.316, "c": 11.474, "beta": 96.25}, "sites": [["Zn", "4e", 0.2085, 0.1003, 0.0133], ["H", "4e", 0.073, 0.692, 0.7732], ["H", "4e", 0.124, 0.0481, 0.4866], ["H", "4e", 0.3186, 0.5171, 0.1791], ["C", "4e", 0.2186, 0.542, 0.6776], ["C", "4e", 0.2533, 0.6613, 0.8248], ["C", "4e", 0.258, 0.7105, 0.4553], ["C", "4e", 0.2937, 0.08, 0.5427], ["C", "4e", 0.36, 0.5829, 0.7864], ["C", "4e", 0.3737, 0.702, 0.9273], ["C", "4e", 0.405, 0.1578, 0.5044], ["C", "4e", 0.4052, 0.0434, 0.6483], ["O", "4e", 0.0065, 0.1972, 0.0794], ["O", "4e", 0.03, 0.0695, 0.8608], ["O", "4e", 0.3536, 0.0189, 0.1332], ["O", "4e", 0.4164, 0.6539, 0.5095], ["Br", "4e", 0.2626, 0.1929, 0.3506]], "relaxed_in": "r²SCAN+rVV10", "starting_structure": "a measured one from the Crystallography Open Database"}, "values": {"band_gap_eV": 4.2, "gap_type": "indirect", "valence_top_at": "zone-boundary point k = (0.5, 0, 0)", "conduction_bottom_at": "Γ", "least_direct_gap_eV": 4.26, "least_direct_gap_at": "zone-boundary point k = (0.5, 0, 0)", "band_gap_with_spin_orbit_eV": 4.2}, "ground_state": {"method": "r²SCAN+rVV10", "program": "dft", "energy_above_hull_meV_per_atom": 231, "band_gap_eV": 3.46, "magnetic_order": "none"}, "notes_on_the_results": {"notes": ["Spin–orbit coupling doesn't change the gap in r²SCAN on this structure, and so is taken not to change HSE06's.", "The remaining notes are on the crystal's structure and ground state.", "Its volume ends 6% smaller than in the measured structure from which it began."]}, "run_times": {"this_property": ["HSE06 single point with band energies (68 atoms, 8 k-points, bands at 4 k-points): 38 s on 32 vCPUs (AMD EPYC).", "r²SCAN single point, 2 runs (68 atoms): 11 s (12 k-points) and 16 s (56 k-points) on 16 vCPUs (AMD EPYC).", "r²SCAN single point with band energies, 2 runs (68 atoms, 12 k-points): 13 s (bands at 16 k-points) and 24 s (bands at 46 k-points) on 16 vCPUs (AMD EPYC).", "r²SCAN+SOC single point with band energies (68 atoms, 12 k-points, with a search for the band edges over many further k-points): 54 s on 16 vCPUs (AMD EPYC).", "Together these used 52 vCPU-minutes.", "Of these, the runs added for a study of the band edges with spin–orbit coupling (methods run: r²SCAN, r²SCAN+SOC) used 31 vCPU-minutes.", "A calculation may also rest on runs that weren't added for it."]}}